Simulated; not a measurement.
{"material": "I4/mcm Mo₅Si₃(100) on Fm-3m LaBi(100)", "family": "joints between two conductors", "design": {"substrate": "LaBi", "film": "Mo5Si3", "fit": 1}, "method": "One abrupt interface between two stoichiometric slabs in vacuum, at 0 K, with the film strained to the substrate. Indices are on the axes of each space group's standard setting. Each crystal was relaxed beforehand in r²SCAN+rVV10 in VASP. The learned potential PET-MAD ranked its faces and endings, and with D3 chose the arrangement, and but for magnetic metals and some other magnets set the film's thinning and inner displacements and each slab's far face, which DFT holds as they are. r²SCAN+rVV10 in our DFT code (PAW, 480 eV, dipole correction) relaxed up to 6 Å on each side of the interface, and the same atoms of each slab alone, for up to three pairs of endings. The values are those of the pair with the highest work of separation less the cost of its two cuts, which is the potential's less what the bare slabs gain in DFT.", "check_against_measurements": {"summary": "The works were compared with published values for 30 pairs. The 6 pairs of solid elements, whose values rest on estimated surface energies, were 0.27 J/m² off (root mean square), but the 24 of a metal on a carbide, nitride or boride, mostly measured as liquid drops and then raised by 28% (the median by which the solid metals' calculated surface energies exceed their liquids' measured surface tensions), were 1.3 J/m² too high on average, and their differences hardly beat predicting none (1.15 against 1.26 J/m²). The work functions of 41 faces, nearly all of elements, were 0.31 eV off, and 0.11 eV too low on average. Works between other compounds, and the distance, are unchecked. About a fifth of the library was added after this comparison: most of its magnets, ordered alloys and semimetals, every crystal of over 24 atoms, and those with Pr, Nd or a noble gas.", "properties": {"work of separation": {"bar": "missed, with an error in a change of 1.18 J/m², against a bar of 0.45 and 1.44 for predicting no change", "least_change_taken_as_resolved": "1.45 J/m²"}, "contact potential": {"bar": "missed, with an error in a change of 0.41 eV, against a bar of 0.30 and 0.82 for predicting no change", "least_change_taken_as_resolved": "0.45 eV"}}}, "warnings": ["Nothing tests how far the two crystals would react in time, or whether this interface could be grown. Other faces, endings or oxygen contents can give very different values."], "caution": "Some of these results are doubtful; see the notes after them.", "substrate": {"formula": "LaBi", "space_group": "Fm-3m", "lattice_lengths_A": [6.63, 6.63, 6.63], "face": "(100)", "cells_in_the_ending": 1, "outer_planes_before_relaxing": "LaBi, LaBi at 3.3 Å", "on_the_relaxed_bare_face": "each element's outermost atom lies at a depth of 0.0 Å for Bi and 0.2 Å for La", "bare_work_function_eV": 3.82}, "film": {"formula": "Mo5Si3", "space_group": "I4/mcm", "lattice_lengths_A": [9.634, 9.634, 4.892], "face": "(100)", "cells_in_the_ending": 1, "outer_planes_before_relaxing": "Mo₂, Mo₂Si₂ at 0.7 Å, Mo₂ at 1.5 Å, Si₂ at 2.4 Å", "on_the_relaxed_bare_face": "each element's outermost atom lies at a depth of 0.0 Å for Mo and 0.2 Å for Si", "note": "The lattice lengths are the unstrained crystal's, and the bare levels the strained film's.", "bare_work_function_eV": 4.22}, "fit": "1 cell of Mo₅Si₃(100) on 2 of LaBi(100), with [001] along [011], in 44.0 Å² and 64 atoms; the film is strained by −2.7% and −4.2% in the plane and +2.5% along its normal", "values": {"work_of_separation_J_per_m2": 2.19, "shortest_distance_across_A": 2.76, "contact_potential_eV": 0.4}, "standard_errors": {"contact_potential_eV": 0.09}, "definitions": {"work_of_separation_J_per_m2": "The energy to part the interface into two relaxed slabs, with the film still strained.", "shortest_distance_across_A": "The shortest distance between an atom of the substrate and one of the film.", "contact_potential_eV": "The film's work function less the substrate's, on the bare faces that join.", "standard_errors": "Rough allowances for tied endings, a field in a slab, charge in r²SCAN's bands or a semimetal's gap on the k-mesh. They aren't statistical, and leave out the method's own error."}, "search": ["the learned potential PET-MAD, with D3's dispersion, relaxed 30 placings of 3 pairs of endings, and has a work of separation of 2.36 J/m² for this one", "LaBi ends, before relaxing and in one cell of its face, in LaBi, LaBi at 3.3 Å", "Mo₅Si₃ ends, before relaxing and in one cell of its face, in Mo₂, Mo₂Si₂ at 0.7 Å, Mo₂ at 1.5 Å, Si₂ at 2.4 Å"], "other_endings": ["in the same DFT with Mo₅Si₃ ending in Mo₂, Si₂ at 1.0 Å, Mo₂ at 1.9 Å, Mo₂Si₂ at 2.7 Å, which ranks 0.19 J/m² behind: contact potential +0.36 eV and work of separation 1.80 J/m², with a bare work function of 4.18 eV for Mo₅Si₃ and Mo–Bi nearest across (its joined cell's furthest atom, of La, moved 0.62 Å)", "in the same DFT with Mo₅Si₃ ending in Si₂, Mo₂ at 0.5 Å, Mo₂ at 1.0 Å, Si₂ at 1.6 Å, which ranks 0.64 J/m² behind: contact potential +0.78 eV and work of separation 1.57 J/m², with a bare work function of 4.60 eV for Mo₅Si₃ and Si–Bi nearest across (its joined cell's furthest atom, of La, moved 0.44 Å)"], "bonding": "shortest distance across 2.76 Å (Mo–Bi, the film's atom first); contacts within 1.17 times their covalent radii and 0.7 Å of both atoms' shortest: Mo–Bi 13.6 per nm² at 2.76–3.32 Å, Si–La 4.5 per nm² at 3.14 Å, Mo–La 6.8 per nm² at 3.19–3.30 Å", "structure": {"cell_A": [[4.688, 0.0, 0.0], [0.0, 9.376, 0.0], [0.0, 0.0, 40.32]], "symbols": "La Bi La Bi La Bi La Bi La Bi La Bi La Bi La Bi Si Si Mo Mo Mo Mo Si Si Mo Mo Mo Mo Si Si Mo Mo Si Si Mo Mo Mo Mo Si Si Mo Mo Mo Mo Si Si Mo Mo Si Si Mo Mo Mo Mo Si Si Mo Mo Mo Mo Si Si Mo Mo", "substrate_atoms": 16, "positions_from_the_learned_potential_A": [[2.34, 2.36, 7.24], [4.68, 0.02, 7.11], [4.69, 0.01, 10.39], [2.34, 2.35, 10.45], [2.36, 2.35, 13.61], [0.01, 9.33, 13.79], [0.01, 0.21, 17.07], [2.36, 2.39, 16.72], [2.34, 7.05, 7.24], [4.68, 4.7, 7.11], [4.69, 4.7, 10.39], [2.34, 7.04, 10.45], [2.35, 7.03, 13.73], [0.01, 4.72, 13.81], [0.02, 4.58, 17.16], [2.35, 6.92, 17.77], [2.35, 8.14, 33.21], [0.01, 1.82, 33.21], [2.35, 5.75, 32.5], [0.01, 4.21, 32.5], [0.01, 8.96, 32.06], [2.35, 1.0, 32.07], [0.01, 6.55, 31.64], [2.35, 3.41, 31.64], [0.01, 2.4, 30.68], [2.35, 7.56, 30.68], [3.52, 4.98, 29.93], [1.18, 4.98, 29.93], [3.52, 0.29, 29.92], [1.18, 0.29, 29.91], [0.01, 7.55, 29.17], [2.35, 2.41, 29.17], [0.01, 3.39, 28.28], [2.35, 6.57, 28.28], [0.0, 0.99, 27.73], [2.35, 8.97, 27.73], [2.35, 4.28, 27.23], [0.01, 5.68, 27.23], [2.35, 1.89, 26.66], [0.01, 8.07, 26.66], [2.35, 7.08, 25.79], [0.01, 2.87, 25.79], [1.18, 0.29, 25.01], [3.52, 0.29, 25.01], [1.18, 4.98, 25.01], [3.52, 4.98, 25.01], [2.35, 2.87, 24.26], [0.01, 7.09, 24.27], [2.35, 8.08, 23.37], [0.01, 1.88, 23.34], [2.35, 5.7, 22.82], [0.01, 4.26, 22.82], [0.01, 8.99, 22.25], [2.35, 0.96, 22.26], [0.01, 6.57, 21.83], [2.35, 3.38, 21.82], [0.01, 2.42, 20.81], [2.35, 7.55, 20.88], [3.53, 4.97, 20.21], [1.18, 4.98, 20.21], [3.53, 0.29, 19.98], [1.18, 0.29, 19.98], [0.01, 7.5, 19.53], [2.36, 2.44, 19.48]], "relaxed_positions_A": [[2.34, 2.36, 7.24], [4.68, 0.02, 7.11], [4.69, 0.01, 10.39], [2.34, 2.35, 10.45], [2.35, 2.34, 13.64], [0.0, 9.33, 13.73], [0.01, 0.14, 17.09], [2.35, 2.34, 16.75], [2.34, 7.05, 7.24], [4.68, 4.7, 7.11], [4.69, 4.7, 10.39], [2.34, 7.04, 10.45], [2.35, 7.02, 13.75], [0.0, 4.72, 13.77], [0.01, 4.57, 17.13], [2.35, 6.89, 17.78], [2.35, 8.18, 33.29], [0.01, 1.85, 33.28], [2.36, 5.79, 32.58], [0.01, 4.24, 32.58], [0.01, 9.0, 32.14], [2.35, 1.03, 32.14], [0.01, 6.58, 31.71], [2.36, 3.45, 31.72], [0.01, 2.43, 30.76], [2.35, 7.6, 30.76], [3.52, 5.01, 30.01], [1.18, 5.01, 30.01], [3.52, 0.33, 29.99], [1.18, 0.33, 29.99], [0.01, 7.59, 29.24], [2.35, 2.44, 29.25], [0.01, 3.42, 28.35], [2.35, 6.6, 28.35], [0.01, 1.03, 27.81], [2.36, 9.0, 27.81], [2.35, 4.31, 27.3], [0.01, 5.71, 27.3], [2.35, 1.93, 26.73], [0.01, 8.1, 26.73], [2.35, 7.12, 25.86], [0.01, 2.91, 25.86], [1.18, 0.33, 25.09], [3.52, 0.33, 25.08], [1.18, 5.02, 25.08], [3.52, 5.01, 25.09], [2.35, 2.9, 24.3], [0.01, 7.12, 24.28], [2.35, 8.14, 23.43], [0.01, 1.89, 23.42], [2.35, 5.76, 22.88], [0.01, 4.26, 22.88], [0.01, 9.02, 22.28], [2.35, 1.02, 22.28], [0.01, 6.56, 21.85], [2.35, 3.43, 21.87], [0.01, 2.46, 20.85], [2.35, 7.54, 20.92], [3.53, 4.96, 20.2], [1.17, 4.96, 20.2], [3.52, 0.3, 20.0], [1.18, 0.3, 20.0], [0.01, 7.52, 19.58], [2.35, 2.44, 19.51]], "largest_force_eV_per_A": 0.049}, "notes_on_the_results": {"warnings": ["LaBi has few states at its Fermi level, which its faces, strain or doping can therefore move, and it's calculated without spin–orbit coupling. On this k-mesh its slab shows a gap of 0.19 eV, within which that level is unsure, and the standard errors allow half of it."]}, "run_times": ["structure search with the learned potential PET-MAD and D3 (64 atoms): 212 s on 16 vCPUs (AMD EPYC).", "r²SCAN+rVV10 relaxation of a slab in our DFT code, 7 runs (16 to 64 atoms): 38 to 232 s each on 16 vCPUs (Intel Xeon).", "r²SCAN+rVV10 single point of a slab in our DFT code, 3 runs (64 atoms): 146 to 213 s each on 60 vCPUs (Intel Xeon).", "r²SCAN+rVV10 single point of a slab in our DFT code, 4 runs (16 to 48 atoms): 50 to 247 s each on 16 vCPUs (Intel Xeon)."]}